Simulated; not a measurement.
{"formula": "CuGaSe2", "space_group": "I-42d", "property": "the band gap as a Kohn–Sham gap plus an explicit derivative discontinuity", "method": {"name": "the GLLB-SC potential, starting from the crystal as relaxed in r²SCAN", "program": "GPAW 26.7.0", "run_in": "GLLB-SC", "in_general": "Kuisma and colleagues' potential (2010) models exact exchange, and jumps when an electron is added. It runs self-consistently on the ground state's structure, in any antiferromagnetic order, without spin–orbit coupling. Against measured gaps (Tran and Blaha's list, 2017), at measured cells, ours err by 0.35 eV without bias for 29 common s–p semiconductors. They average 0.8 eV too high for 19 wide-gap insulators, and 0.9 too low for four copper(I) compounds. GPAW gives the levels and the discontinuity, and our own scripts find the band edges. Any check in JDFTx uses pseudopotentials from an atomic solver of our own, since it can't read GPAW's files."}, "structure": {"cell": {"a": 5.608, "c": 11.097}, "sites": [["Cu", "4a", 0, 0, 0], ["Ga", "4b", 0, 0, 0.5], ["Se", "8d", 0.2464, 0.25, 0.125]], "relaxed_in": "r²SCAN", "starting_structure": "a measured one from the Crystallography Open Database"}, "values": {"band_gap_in_GLLB-SC_in_eV": 1.04, "excess_of_the_least_direct_gap_over_the_band_gap_in_GLLB-SC_in_eV": 0}, "notes_on_the_results": {"notes": ["Band gap in GLLB-SC, by GPAW, on the structure that r²SCAN gave: 1.04 eV, direct, at Γ.", "The Kohn–Sham levels lie 0.75 eV apart, and the derivative discontinuity raises the empty ones by 0.29 eV.", "Band gap in r²SCAN itself, by our DFT code in the ground state: 0.57 eV, direct, at Γ."]}, "run_times": {"this_calculation": ["GPAW, GLLB-SC ground state and band-edge search (8 atoms, 5×5×5 k-mesh): 63 s on 16 vCPUs (AMD EPYC)."]}}